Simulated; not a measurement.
{"formula": "Na7Co2O6", "space_group": "C2/c", "property": "a calculation that gave no result", "of": "a U for most anions' p and metals' d shells, and the gap", "method": {"name": "ACBN0, starting from the crystal as relaxed in HSE06", "program": "Octopus 16.4", "in_general": "ACBN0 gives most anions' p shells and most metals' filled or filling d shells a U, from their Hartree–Fock energy, self-consistently in PBEsol without spin–orbit coupling. Its orbitals aren't orthogonalised, which can change gaps by 1 eV. A magnet starts from its ground state's order, and its orbitals' states aren't searched. On 67 crystals, four magnetic, our tests missed measured gaps by 0.5 eV on average, and by up to 2.4. Our own scripts read the gaps from them."}, "notes": ["Its times may leave out other runs that it had begun."], "structure": {"cell": {"a": 14.524, "b": 5.779, "c": 10.6, "beta": 104.98}, "sites": [["Na", "4e", 0, 0.071, 0.25], ["Na", "8f", 0.061, 0.3639, 0.6527], ["Na", "8f", 0.1679, 0.4034, 0.4062], ["Na", "8f", 0.224, 0.033, 0.8032], ["Co", "8f", 0.1233, 0.119, 0.0385], ["O", "8f", 0.0957, 0.2324, 0.8761], ["O", "8f", 0.1214, 0.2721, 0.1879], ["O", "8f", 0.1729, 0.1692, 0.5808]], "relaxed_in": "HSE06", "starting_structure": "a measured one from the Crystallography Open Database"}, "notes_on_the_results": {"notes": ["The calculation was stopped at our limit on time or memory, which doesn't show that ACBN0 fails here."]}, "run_times": {"this_calculation": ["Octopus, PBEsol ACBN0 self-consistent DFT+U ground state, unfinished (30 atoms, 16 k-points, 34×46×68 real-space grid, spin-polarised): 5.8 h on 60 vCPUs (Intel Xeon)."]}}